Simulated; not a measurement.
{"formula": "YSc2Hf3N6", "space_group": "C2/m", "property": "relaxed structure and formation energy", "method": {"name": "r²SCAN", "program": "dft", "known_error": "On compounds other than oxides and halides in our tests, it missed measured formation enthalpies by 0.06 eV per atom and volumes by 1.6% on average. Its competing phases and elements may have used any of our builds. Put on one zero, their energies agreed within 0.13 meV per atom in nine of ten, but about one magnetic run in fifty ended in another state."}, "notes": ["A learned potential took the relaxation's first steps, and DFT finished it. No distortion of lower symmetry was looked for, except any that an order of spins or orbitals brings, so the crystal may be unstable against one.", "The values with spin–orbit coupling rest on a further run, with no atom moved. All the others leave it out.", "The hull is built from a list of measured and predicted phases of these elements, in the same method. Most of those were relaxed by a learned potential and then loosely by DFT, which in a few left the potential's cell as it was.", "In our tests the cohesive energies of 22 transition metals missed by 0.4 eV per atom on average, and a compound carries its elements' errors in proportion.", "The states at the Fermi level are averaged over about 0.1 eV.", "A label such as Hf1 counts that element's sites, in the structure's order.", "Our list of phases has no other structure of this formula, so none was compared."], "values": {"formation_energy_eV_per_atom": -2.047, "energy_above_hull_meV_per_atom": 20, "cohesive_energy_eV_per_atom": 7.05, "band_gap_eV": 0.0, "states_at_fermi_level_per_eV_per_atom": 0.22, "unenhanced_sommerfeld_coefficient_mJ_per_K2_per_mol_of_atoms": 0.52, "density_g_per_cm3": 9.23, "volume_Å3_per_atom": 11.97, "magnetic_order": "none", "formation_energy_with_spin_orbit_eV_per_atom": -2.044, "band_gap_with_spin_orbit_eV": 0.0, "states_at_fermi_level_with_spin_orbit_per_eV_per_atom": 0.22, "dimensions_of_bonding": 3, "is_polar": false, "nearest_neighbours_Å": {"Hf–N": 2.2, "Sc–N": 2.3, "Y–N": 2.36}, "neighbours": {"Y": "6 N at 2.36 Å, 6 Sc at 3.23 Å and 6 Hf (2 at 3.24 and 4 at 3.25 Å) [YN₆ octahedron]", "Sc": "6 N (2 at 2.30 and 4 at 2.31 Å), 3 Y at 3.23 Å, 3 Sc at 3.23 Å and 6 Hf (2 at 3.23 and 4 at 3.24 Å) [ScN₆ octahedron, angles 87 to 94°]", "Hf1": "6 N (2 at 2.21 and 4 at 2.27 Å), 6 Hf (2 at 3.22 and 4 at 3.24 Å), 2 Y at 3.24 Å and 4 Sc at 3.24 Å [HfN₆ octahedron, angles 86 to 94°]", "Hf2": "6 N (2 at 2.20, 2 at 2.27 and 2 at 2.28 Å), 6 Hf (3 at 3.22, 2 at 3.24 and 1 at 3.25 Å), 4 Sc (2 at 3.23 and 2 at 3.24 Å) and 2 Y at 3.25 Å [HfN₆ octahedron]", "N1": "3 Hf (1 at 2.21 and 2 at 2.28 Å), 2 Sc at 2.30 Å and 1 Y at 2.36 Å", "N2": "3 Hf (1 at 2.20 and 2 at 2.27 Å), 2 Sc at 2.31 Å and 1 Y at 2.36 Å"}, "lowest_mixture_of_other_formulas": [{"formula": "ScHfN2", "space_group": "R-3m", "share_of_atoms": 0.667, "formation_energy_eV_per_atom": -2.111, "structure_is_from": "Alexandria"}, {"formula": "YHfN2", "space_group": "R-3m", "share_of_atoms": 0.333, "formation_energy_eV_per_atom": -1.979, "structure_is_from": "Alexandria"}], "energy_above_that_mixture_meV_per_atom": 20}, "structure": {"cell": {"a": 5.594, "b": 9.688, "c": 5.619, "beta": 109.42}, "sites": [["Y", "2a", 0, 0, 0], ["Sc", "4g", 0, 0.3333, 0], ["Hf", "2d", 0, 0.5, 0.5], ["Hf", "4h", 0, 0.1677, 0.5], ["N", "4i", 0.2548, 0, 0.7387], ["N", "8j", 0.2418, 0.329, 0.7378]], "relaxed_in": "r²SCAN", "before_relaxation": {"source": "a calculated one from the Alexandria database", "space_group": "C2/m", "cell": {"a": 5.62, "b": 9.718, "c": 5.641, "beta": 109.42}, "sites": [["Y", "2a", 0, 0, 0], ["Sc", "4g", 0, 0.3333, 0], ["Hf", "2d", 0, 0.5, 0.5], ["Hf", "4h", 0, 0.1677, 0.5], ["N", "4i", 0.2547, 0, 0.7376], ["N", "8j", 0.2414, 0.3289, 0.737]]}}, "notes_on_the_results": {"notes": ["Through its 6 N, Y shares edges with 6 Sc and 6 Hf, and corners with 6 Hf. Through its 6 N, Sc shares edges with 3 Y, 3 Sc and 6 Hf, and corners with 6 Hf. Through its 6 N, each Hf shares edges with 2 Y, 4 Sc and 6 Hf, and corners with 2 Y and 4 Sc.", "The formation energy is relative to hcp Y (ferromagnetic in r²SCAN, unlike the real metal; the moments lower that metal by about 40 meV per Y atom), hcp Sc (ferromagnetic in r²SCAN, unlike the real metal; the moments lower that metal by about 40 meV per Sc atom), hcp Hf and N₂ molecules.", "No lower state came from starting with parallel spins."]}, "run_times": {"relaxation_and_ground_state": ["The learned potential PET-MAD, first guess at the structure, which DFT may not use (12 atoms): 11 s on 4 vCPUs (AMD EPYC).", "r²SCAN single point, 2 runs (12 atoms): 19 s (240 k-points, light settings) and 32 s (4×4×4 k-mesh, spin-polarised) on 4 vCPUs (Intel Xeon).", "r²SCAN single point, 3 runs (12 atoms): from 7 s to 9 s (both of those: 240 k-points, spin-polarised, light settings) on 16 vCPUs (AMD EPYC), summing to 23 s.", "r²SCAN relaxation, 2 runs (12 atoms): 10 s (256 k-points, 4 steps) and 14 s (600 k-points, 3 steps) on 16 vCPUs (AMD EPYC).", "r²SCAN single point with band energies (12 atoms, 288 k-points, bands at 452 k-points): 16 s on 16 vCPUs (AMD EPYC).", "r²SCAN single point with density of states (12 atoms, 135 k-points, 1,080-point k-mesh for the density of states): 9 s on 16 vCPUs (AMD EPYC).", "r²SCAN+SOC single point with density of states (12 atoms, 135 k-points, 1,080-point k-mesh for the density of states): 33 s on 16 vCPUs (AMD EPYC).", "Together these used 32 vCPU-minutes."]}}